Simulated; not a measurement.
{"formula": "C22H30N4O12Zn3", "space_group": "P-1", "property": "refractive index and optical absorption", "method": {"name": "r²SCAN+rVV10 by independent particles, moved to HSE06's gap, without excitons, local fields, phonons or spin–orbit coupling", "program": "dft", "known_error": "In our tests on 54 crystals with direct gaps over 1.2 eV, it missed the refractive index measured below the gap by 3% on average, while Abbe numbers were about a quarter too high, and absorption near the edge was often only half the measured."}, "notes": ["Local fields would lower the index and the absorption most for light polarised perpendicular to its chains.", "The onsets share the error of HSE06's gap. In our tests on 150 semiconductors to which it gave 1 to 4 eV, HSE06 missed the measured gap by 0.3 eV on average, and was up to about 1 eV too narrow in ionic ones.", "Coordinates of k are in the reciprocal axes of the conventional cell.", "The remaining notes are on the crystal's structure and ground state.", "The gap in r²SCAN+rVV10 is typically 20 to 30% too narrow, by our tests."], "values": {"refractive_index_at_long_wavelengths": 1.71, "electronic_permittivity": 2.93, "refractive_index_at_589_nm": 1.78, "refractive_index_at_589_nm_by_polarisation": {"at 12° from c": 1.56, "at 32° from b": 1.7, "nearly perpendicular to the bc plane": 2.08}, "birefringence_at_long_wavelengths": 0.35, "birefringence_at_589_nm": 0.513, "abbe_number": 8.7, "onset_of_direct_absorption_at_1_per_μm_eV": 3.24, "onset_above_band_gap_eV": 0.04, "onset_of_direct_absorption_at_10_per_μm_eV": 3.24, "direct_absorption_at_589_nm_per_μm": 0, "efficiency_of_an_ideal_solar_cell_0.5_μm_thick_by_direct_absorption_percent": 1.1}, "structure": {"cell": {"a": 8.245, "b": 9.428, "c": 9.905, "alpha": 69.18, "beta": 70.4, "gamma": 71.62}, "sites": [["N", "2i", 0.3192, 0.3073, 0.491], ["N", "2i", 0.3814, 0.5341, 0.3513], ["H", "2i", 0.0114, 0.305, 0.2505], ["H", "2i", 0.04, 0.6631, 0.4315], ["H", "2i", 0.0857, 0.143, 0.3942], ["H", "2i", 0.1287, 0.5106, -0.0007], ["H", "2i", 0.1396, 0.7652, 0.5777], ["H", "2i", 0.2212, 0.6685, 0.9779], ["H", "2i", 0.2205, 0.5084, 0.1381], ["H", "2i", 0.2917, 0.7669, 0.3574], ["H", "2i", 0.2942, 0.737, 0.1893], ["H", "2i", 0.3359, 0.2337, 0.2104], ["H", "2i", 0.3311, 0.1486, 0.081], ["H", "2i", 0.339, 0.5403, 0.7221], ["H", "2i", 0.4155, 0.828, 0.5465], ["H", "2i", 0.4467, 0.2999, 0.0185], ["H", "2i", 0.4953, 0.723, 0.2296], ["Zn", "1a", 0, 0, 0], ["Zn", "2i", 0.2308, 0.1522, 0.6774], ["C", "2i", 0.0216, 0.7981, 0.6616], ["C", "2i", 0.0279, 0.3382, 0.8606], ["C", "2i", 0.049, 0.9107, 0.7235], ["C", "2i", 0.0672, 0.537, 0.4679], ["C", "2i", 0.1454, 0.5832, 0.0558], ["C", "2i", 0.2496, 0.4598, 0.4405], ["C", "2i", 0.3633, 0.7004, 0.2768], ["C", "2i", 0.4235, 0.9207, 0.8582], ["C", "2i", 0.4137, 0.199, 0.1095], ["C", "2i", 0.4621, 0.5742, 0.6577], ["C", "2i", 0.4977, 0.2855, 0.4295], ["O", "2i", 0.028, 0.0925, 0.1429], ["O", "2i", 0.0236, 0.215, 0.83], ["O", "2i", 0.1473, 0.0032, 0.6335], ["O", "2i", 0.1623, 0.3891, 0.8154], ["O", "2i", 0.2767, 0.9094, 0.9492], ["O", "2i", 0.4466, 0.0286, 0.7359]], "relaxed_in": "r²SCAN+rVV10", "starting_structure": "a measured one from the Crystallography Open Database"}, "ground_state": {"method": "r²SCAN+rVV10", "program": "dft", "energy_above_hull_meV_per_atom": 134, "magnetic_order": "none"}, "notes_on_the_results": {"notes": ["Every transition is moved up by 0.67 eV, which makes the least direct gap 3.24 eV, as in HSE06. The band gap in HSE06 is 3.20 eV, and without phonons nothing is absorbed between the two.", "The transition across r²SCAN+rVV10's least direct gap, at the zone-boundary point k = (0.5, 0.5, 0.5), is allowed: its Kane energy 2|p|²/m is 1.72 eV, as a mean over polarisations.", "Some polarisation reaches 1 per μm at 3.24 eV, and each has done so by 4.64 eV. But they don't all reach it at once until 5.44 eV.", "Up to 10 eV, the mean ε₂, smoothed by 0.1 eV, has 6 peaks, of which the lowest in energy and the most prominent are 6.1 at 3.3 eV, 0.59 at 6.2 eV, 2.4 at 7.8 eV and 2.1 at 9.5 eV.", "The mean indices, the absorption, its onsets and the efficiency are from n and k averaged over the three principal polarisations, whose permittivities are the eigenvalues of the complex tensor. The electronic permittivity is the mean of those eigenvalues in the static limit, and so needn't be the mean index squared.", "Sunlight (AM1.5G) offers 1.1 mA/cm² above the band gap of 3.20 eV, of which a film 500 nm thick on a mirror, with no reflection at its front, absorbs 0.4. With only the radiative loss of a perfect absorber with that gap, a film's efficiency would be 1.1%.", "At photon energies where a polarisation has a negative ε₁ and an ε₂ under 0.05, it reflects light and hardly absorbs it, so its k counts as zero in the absorption, the onsets and the efficiency. That holds for a uniform film, and for these smeared lines, which have no far tails. Lines with tails could absorb much of that light, and so could a film of very fine grains, unless all three ε₁ are negative. Counting that k would raise the efficiency from 1.1 to 2.4%.", "The remaining notes are on the crystal's structure and ground state.", "Its volume ends 5% smaller than in the measured structure from which it began. The calculation leaves out thermal and zero-point expansion."]}, "run_times": {"this_property": ["HSE06 single point with band energies (71 atoms, 18 k-points, bands at 6 k-points): 40 s on 32 vCPUs (AMD EPYC).", "r²SCAN+rVV10 single point with independent-particle optics (71 atoms, 24 k-points, 288 bands, k·p interpolation between the k-points): 48 s on 16 vCPUs (AMD EPYC).", "r²SCAN+rVV10 single point with independent-particle optics (71 atoms, 24 k-points, 1 k-point for the optics, 98 empty bands): 48 s on 16 vCPUs (AMD EPYC).", "Together these used 47 vCPU-minutes."]}}